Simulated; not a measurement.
{"formula": "Zr6Al7", "space_group": "R-3m", "property": "electric field gradients and quadrupole couplings", "method": {"name": "r²SCAN", "program": "dft", "known_error": "In our tests on 74 crystals, 83 quadrupole couplings of various elements lay typically 10% from the measured ones, and within 25% four times in five, though small ones can be far off."}, "notes": ["The gradients are for atoms at rest. Vzz is the tensor's principal value of largest size. A coupling is the size of eQVzz/h, for the isotope's tabulated quadrupole moment Q (Stone, IAEA, INDC(NDS)-0833, 2021). A site's number counts its element's sites in the structure's order."], "caution": "Some of these results are doubtful; see the notes after them.", "values": {"sites": {"Zr1": {"Vzz_1e21_V_per_m2": 4.71, "asymmetry": 0.0, "isotope": "91Zr", "quadrupole_coupling_size_MHz": 20.1, "highest_NQR_line_MHz": 6.02}, "Zr2": {"Vzz_1e21_V_per_m2": -2.53, "asymmetry": 0.0, "isotope": "91Zr", "quadrupole_coupling_size_MHz": 10.8, "highest_NQR_line_MHz": 3.23}, "Zr3": {"Vzz_1e21_V_per_m2": 10.7, "asymmetry": 0.0, "isotope": "91Zr", "quadrupole_coupling_size_MHz": 45.4, "highest_NQR_line_MHz": 13.6}, "Al1": {"Vzz_1e21_V_per_m2": 1.08, "asymmetry": 0.0, "Vzz_axis": "along c", "isotope": "27Al", "quadrupole_coupling_size_MHz": 3.81, "highest_NQR_line_MHz": 1.14}, "Al2": {"Vzz_1e21_V_per_m2": 1.02, "asymmetry": 0.61, "Vzz_axis": "at 31° to its shortest bond (to Al)", "isotope": "27Al", "quadrupole_coupling_size_MHz": 3.61, "highest_NQR_line_MHz": 1.02}}}, "structure": {"cell": {"a": 5.375, "c": 29.244}, "sites": [["Zr", "6c", 0, 0, 0.1655], ["Zr", "6c", 0, 0, 0.3508], ["Zr", "6c", 0, 0, 0.455], ["Al", "3a", 0, 0, 0], ["Al", "18h", 0.1642, 0.8358, 0.7423]], "relaxed_in": "r²SCAN", "starting_structure": "a guess, made by putting other elements into another crystal's structure, and relaxing or resizing it with learned potentials"}, "ground_state": {"method": "r²SCAN", "program": "dft", "energy_above_hull_meV_per_atom": 0, "magnetic_order": "none"}, "notes_on_the_results": {"notes": ["By Löwdin's projections, Al1's p orbital along the axis of Vzz holds 0.66 electrons, and the two across it 0.83 each on average; Al2's p orbital along the axis of Vzz holds 0.70 electrons, and the two across it 0.87 each on average. These counts move charge from anions to cations, so they compare only between sites with like neighbours, and to about 0.03 electron. In our tests an imbalance of under 0.2 electron followed the gradient poorly.", "At Zr1, Zr2 and Zr3, a coarser mesh of k-points may change the gradient by up to a quarter, or by 0.04 × 10²¹ V/m² where it is small."]}, "run_times": {"this_property": ["r²SCAN single point with electric field gradients (13 atoms, 864 k-points): 5 s on 16 vCPUs (AMD EPYC).", "r²SCAN single point with electric field gradients (13 atoms, 400 k-points): 16 s on 4 vCPUs (AMD EPYC).", "r²SCAN single point (13 atoms, 400 k-points): 21 s on 4 vCPUs (AMD EPYC).", "Together these used 3.8 vCPU-minutes."]}}